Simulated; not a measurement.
{"formula": "CsTlO2", "space_group": "R-3m", "property": "large polarons", "method": {"name": "r²SCAN, by Fröhlich's model and Feynman's solution of it, from the band masses, the Born charges and the vibrations at Γ", "program": "dft", "known_error": "In our tests on six simple semiconductors and halides, the electrons' coupling lay within 20% of the value that follows from measurements in five (listed by Devreese, arXiv:cond-mat/0004497) and was half of it in CuCl (whose measured phonon we took from memory), and holes, edges of d or f bands and compounds of Pb, Bi or Po weren't tested."}, "notes": ["Spin–orbit coupling is left out. Where an edge is made of the levels of Tl, other than s levels, it can change that carrier's mass severalfold, and the other values change with the mass.", "Masses are in electron masses, at the polar phonons' energy from each band edge, and α is the Fröhlich coupling. The model leaves out short-range forces, which can trap a carrier whatever its α.", "Here k is in the reciprocal vectors of the cell that is given.", "The remaining notes are on the crystal's structure and ground state.", "The gap in r²SCAN is typically 20 to 30% too narrow, by our tests."], "caution": "Some of these results are doubtful; see the notes after them.", "structure": {"cell": {"a": 3.551, "c": 20.112}, "sites": [["Cs", "3a", 0, 0, 0], ["Tl", "3b", 0, 0, 0.5], ["O", "6c", 0, 0, 0.2237]], "relaxed_in": "r²SCAN", "starting_structure": "a calculated one from the Materials Cloud three-dimensional crystals database, as copied in the data set Massive Atomic Diversity"}, "values": {"electron_frohlich_coupling": 1.33, "electron_polaron_binding_meV": 63, "electron_polaron_mass_m_e": 0.42, "hole_frohlich_coupling": null, "hole_polaron_binding_meV": null, "hole_polaron_mass_m_e": null, "mean_longitudinal_polar_phonon_meV": 46}, "ground_state": {"method": "r²SCAN", "program": "dft", "energy_above_hull_meV_per_atom": 26, "magnetic_order": "none"}, "notes_on_the_results": {"notes": ["ε∞ is 5.12 and ε₀ is 16.4, and 1/ε∞ − 1/ε₀, as a mean over directions, is 0.135. The longitudinal polar modes that screen most lie at about 50 meV.", "Electrons, at Γ: the conductivity mass is 0.33, and α uses ⟨√m⟩² = 0.33. Summed over the polar modes, α is 1.33, and with a mean phonon of 46 meV the length √(ħ/2mω) is 15.8 Å. The polaron is bound by 63.0 meV, and its mass is 0.42.", "Holes, at the zone-boundary point k = (0.5, 0, 0.5): the conductivity mass is 1.4, and α uses ⟨√m⟩² = 1.8. Summed over the polar modes, α is 3.17, and with a mean phonon of 46 meV the length √(ħ/2mω) is 6.7 Å. The polaron is bound by 153 meV, and its mass is 3.9. With the band's anisotropy, the coupling is taken to add to the polaron's mass as α = 4.28 would in a round band. By direction and band, the masses run from about 0.52 to 7.2 or more, so one mass stands for them only roughly. None of these numbers for the holes counts as a value, since in r²SCAN another valley at a point near k = (0.19, 0.41, 1), or a flat stretch of the band, lies within 0.05 eV of their edge, and the model leaves that out.", "With so narrow a calculated gap, ε∞ and a light band's mass can be far off, and the polarons' values with them.", "The remaining notes are on the crystal's structure and ground state.", "The crystal lies 26 meV per atom above another structure of this formula, one from OQMD in space group C2/c."]}, "run_times": {"this_property": ["r²SCAN DFPT Γ-point phonons, permittivity and Born charges with their ground state (4 atoms, 242 k-points, further k-points of its own for the field's response): 67 s on 4 vCPUs (Intel Xeon).", "r²SCAN single point with band energies, 5 runs (4 atoms, 196 k-points): from 7 s (bands at 3 k-points) to 9 s (bands at 98 k-points) on 4 vCPUs (Intel Xeon), summing to 40 s.", "Together these used 7.1 vCPU-minutes."]}}